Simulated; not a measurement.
{"formula": "Cd3O2S", "space_group": "Cc", "property": "Seebeck coefficient against doping and temperature", "of": {"carriers": "holes"}, "method": {"name": "Boltzmann equation at a constant relaxation time, on HSE06's bands with spin–orbit coupling, as our own script fitted them to its levels and r²SCAN's", "program": "The DFT code and BoltzTraP2 26.3.1", "known_error": "In our tests on 16 doped crystals with gaps under 1 eV in r²SCAN, it missed 66 measured coefficients by 20 μV/K in the median, and nine in ten by under 70."}, "notes": ["BoltzTraP2 interpolated the bands from 182 k-points that symmetry leaves distinct, and misses further points near the edges by about 2 meV.", "Each mass is that of one parabolic band with as many holes and the same conductivity or Seebeck coefficient.", "The values without an axis are for grains of all orientations side by side. In so low a symmetry the axes are the conductivity's principal ones, which are found anew at each doping and temperature.", "While one sign of carrier conducts, the coefficient depends on how the relaxation time changes with energy, and not on its length. The second set of values has scattering in proportion to the density of states, which in doped crystals missed measurements by more, nearly always falling short, and sometimes had the wrong sign.", "Doping only moves the Fermi level in the static crystal's bands, which is crude at 10²¹ per cm³. Phonon drag and polarons are left out, and whether the crystal can be so doped or so heated isn't calculated.", "The remaining notes are on the crystal's structure and ground state.", "The gap of an oxide of Zn, Cd, In or tetravalent Sn in r²SCAN is often half the real one."], "caution": "Some of these results are doubtful; see the notes after them.", "structure": {"cell": {"a": 6.493, "b": 11.371, "c": 6.449, "beta": 108.76}, "sites": [["Cd", "4a", 0, 0.0804, 0], ["Cd", "4a", 0.0561, 0.2263, 0.5059], ["Cd", "4a", 0.0568, 0.3956, 0.0427], ["O", "4a", 0.4116, 0.2587, 0.6427], ["O", "4a", 0.4101, 0.4185, 0.1387], ["S", "4a", 0.4112, 0.0903, 0.1324]], "relaxed_in": "r²SCAN", "starting_structure": "a calculated one from the Alexandria database"}, "values": {"net_doping_per_cm3": [1e+18, 1e+19, 1e+20, 1e+21], "seebeck_coefficient_microvolt_per_K": {"300 K": [546, 350, 174, 74], "600 K": [677, 479, 289, 139], "900 K": [717, 554, 359, 183]}, "seebeck_coefficient_with_scattering_by_density_of_states_microvolt_per_K": {"300 K": [461, 267, 98, 3], "600 K": [579, 381, 191, 49], "900 K": [-131, 439, 261, 96]}, "seebeck_coefficient_by_axis_microvolt_per_K": {"best conducting": {"300 K": [536, 340, 165, 66], "600 K": [663, 466, 275, 125], "900 K": [716, 535, 340, 164]}, "second": {"300 K": [571, 375, 192, 93], "600 K": [714, 516, 324, 162], "900 K": [724, 586, 390, 208]}, "third": {"300 K": [584, 388, 205, 82], "600 K": [701, 503, 312, 164], "900 K": [718, 586, 392, 216]}}, "conductivity_over_relaxation_time_1e18_per_ohm_m_s": {"300 K": [0.027, 0.26, 2.3, 14], "600 K": [0.017, 0.17, 1.6, 12], "900 K": [0.013, 0.13, 1.3, 11]}, "conductivity_over_relaxation_time_by_axis_1e18_per_ohm_m_s": {"best conducting": {"300 K": [0.06, 0.59, 5.0, 27], "600 K": [0.036, 0.36, 3.3, 23], "900 K": [0.025, 0.25, 2.4, 20]}, "second": {"300 K": [0.0098, 0.098, 0.94, 8.1], "600 K": [0.0083, 0.083, 0.82, 7.5], "900 K": [0.0077, 0.074, 0.74, 6.9]}, "third": {"300 K": [0.0094, 0.094, 0.93, 6.4], "600 K": [0.0077, 0.076, 0.74, 6.3], "900 K": [0.0069, 0.066, 0.65, 6.1]}}, "undoped_seebeck_coefficient_microvolt_per_K": {"600 K": -784, "900 K": -538}, "undoped_seebeck_coefficient_with_scattering_by_density_of_states_microvolt_per_K": {"600 K": -940, "900 K": -610}, "undoped_seebeck_coefficient_by_axis_microvolt_per_K": {"best conducting": {"600 K": -600, "900 K": -442}, "second": {"600 K": -884, "900 K": -584}, "third": {"600 K": -901, "900 K": -601}}, "undoped_conductivity_over_relaxation_time_1e18_per_ohm_m_s": {"600 K": 8.5e-05, "900 K": 0.0069}, "undoped_conductivity_over_relaxation_time_by_axis_1e18_per_ohm_m_s": {"best conducting": {"600 K": 9.5e-05, "900 K": 0.0075}, "second": {"600 K": 8.1e-05, "900 K": 0.0067}, "third": {"600 K": 8e-05, "900 K": 0.0066}}, "undoped_carriers_of_each_sign_per_cm3": {"600 K": 480000000000000.0, "900 K": 4.2e+16}, "fermi_level_below_the_valence_band_top_eV": {"300 K": [-0.1, -0.04, 0.03, 0.15], "600 K": [-0.28, -0.16, -0.03, 0.12], "900 K": [-0.48, -0.3, -0.12, 0.08]}, "conductivity_mass_in_electron_masses": {"300 K": [1.1, 1.1, 1.2, 2.0], "600 K": [1.6, 1.6, 1.7, 2.3], "900 K": [2.2, 2.2, 2.2, 2.6]}, "seebeck_mass_in_electron_masses": {"300 K": [1.5, 1.5, 1.6, 2.6], "600 K": [2.1, 2.1, 2.2, 2.7], "900 K": [2.5, 2.5, 2.5, 2.8]}, "highest_power_factor_over_relaxation_time_1e10_W_per_m_K2_s": {"300 K": 7.6, "600 K": 24, "900 K": 36}, "doping_at_that_power_factor_per_cm3": {"300 K": 1e+21, "600 K": 1e+21, "900 K": 1e+21}, "seebeck_coefficient_at_that_power_factor_microvolt_per_K": {"300 K": 74, "600 K": 139, "900 K": 183}, "with_a_coefficient_of_at_least_100_microvolt_per_K": {"highest_power_factor_over_relaxation_time_1e10_W_per_m_K2_s": {"300 K": 7.2}, "doping_at_that_power_factor_per_cm3": {"300 K": 2e+20}, "seebeck_coefficient_at_that_power_factor_microvolt_per_K": {"300 K": 127}}, "gap_of_these_bands_eV": 1.14}, "ground_state": {"method": "r²SCAN", "program": "dft", "energy_above_hull_meV_per_atom": 88, "magnetic_order": "none"}, "notes_on_the_results": {"notes": ["The bands are r²SCAN's, corrected by a fit to HSE06's own levels at 40 k-points. Near the edges the fit misses a point that is left out of it by about 6 meV, on average.", "The bands have a gap of 1.14 eV, against a gap of 0.42 eV in r²SCAN with spin–orbit coupling.", "Within 0.3 eV of their top, the valence bands have maxima at Γ (one valley) and at Γ (one valley, 0.15 eV lower).", "The undoped crystal's own electrons and holes change the coefficient by 10 μV/K or more up to 10¹⁸ per cm³ at 900 K, and the second set's often at heavier doping and lower temperature too. Those values hang on the gap, and on giving electrons and holes the same relaxation time.", "The undoped values hang on the gap, and the coefficient above all on the assumption that electrons and holes have the same relaxation time. At 600 and 900 K they hold only for a perfect crystal, since a real one's defects can outnumber so few carriers. At 600 K the coefficient can be tens of μV/K off, since the sums count no state over 18 kT from the Fermi level. At 300 K the gap is too wide for the sums to give them.", "The highest power factor is sought among the dopings of 10¹⁷ to 10²¹ per cm³ that give the coefficient the carriers' own sign, and leave the Fermi level within 0.5 eV of the gap. At 300, 600 and 900 K it is still rising at one of those limits. At 300 K its coefficient is under 100 μV/K in size, so the carriers' own conduction of heat would leave a poor thermoelectric."]}, "run_times": {"this_property": ["r²SCAN+SOC single point with band energies, 7 runs (12 atoms, 100 k-points): from 19 s (bands at 6 k-points) to 47 s (bands at 56 k-points) on 16 vCPUs, summing to 4.0 min.", "Gaussian-process model of a hybrid's correction to the bands, 3 runs: 2 to 3 s each on 4 vCPUs (AMD EPYC), summing to 8 s.", "HSE06+SOC single point with band energies, 3 runs (12 atoms, 3×3×3 k-mesh, light settings): from 84 s (bands at 9 k-points) to 5.8 min (bands at 12 k-points) on 32 vCPUs, summing to 9.2 min.", "BoltzTraP2, band interpolation and Boltzmann transport (12 atoms, 14 bands, 182 irreducible k-points): 26 s on 4 vCPUs (AMD EPYC).", "BoltzTraP2, band interpolation and search for valleys (12 atoms, 14 bands, 182 irreducible k-points): 19 s on 4 vCPUs (AMD EPYC).", "Together these used 6.0 vCPU-hours."]}}